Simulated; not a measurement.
{"formula": "FeRh2", "space_group": "P-3m1", "property": "orbital make-up of the electronic states", "method": {"name": "r²SCAN, with Löwdin's projections of the states", "program": "our DFT code", "known_error": "In our tests on 61 crystals, our DFT code and VASP agreed within 0.05 eV on a centre and 1 point on a share nine times in ten, but another choice of orbitals often changes a share by 10 to 60% of itself, and typically moves a centre by 0.1 eV, or by 0.3 for an early metal's d and 0.7 for a metal's p."}, "notes": ["Our DFT code projects the states on free atoms' orbitals, made orthogonal by Löwdin's method, and our own script averages over energy, so counts and shares are approximate.", "A shell's centre is the mean energy of the middle 80% of its filled states, over all its element's atoms, and its marks are the means around their 10% and 90% points. Its count includes its share of the bonds, so a formally empty shell has one too.", "Energies are from the Fermi level, and states are counted down to −12 eV. A shell may have gaps between its marks, so its centre is a mean and needn't be a level. Weight in a distant band can pull a mark far out, and the centre too.", "Densities of states are of both spins, and are converged to about 5%, except beside narrow peaks and in dips. Those at the Fermi level are averaged over about 0.1 eV, so beside a steep edge they take in its tail.", "The rest of the states lies in shells that aren't named, such as most elements' outer s, or in no orbital, as between the atoms. Most metals' empty p shells aren't projected on, so their neighbours' counts and shares take in part of that weight.", "The remaining notes are on the crystal's structure and ground state.", "r²SCAN puts the magnetic metals Cr, Fe and Co too low in energy beside many of their compounds, so one that has been made can seem unstable, most of all where that element is among its competing phases.", "r²SCAN can give a metal moments that are too large, or that the real one lacks, and can choose the wrong order."], "caution": "The crystal's structure or ground state is in some doubt; see the notes after the results.", "structure": {"cell": {"a": 2.697, "c": 6.4}, "sites": [["Fe", "1a", 0, 0, 0], ["Rh", "2d", "1/3", "2/3", 0.3199]], "relaxed_in": "r²SCAN", "starting_structure": "a calculated one from the Alexandria database"}, "values": {"filled_shells": {"Fe 3d": {"electrons_per_atom": 6.5, "centre_eV": -3.31, "lower_mark_eV": -5.3, "upper_mark_eV": -0.9}, "Rh 4d": {"electrons_per_atom": 8.3, "centre_eV": -2.82, "lower_mark_eV": -5.2, "upper_mark_eV": -0.6}}, "states_at_the_fermi_level_per_eV_per_atom": 1.11, "mean_states_per_eV_per_atom_in_ranges_from_the_fermi_level": {"−1.5 to 0 eV": 1.28, "−0.3 to 0 eV": 1.21, "0 to 0.3 eV": 0.93, "0 to 1.5 eV": 0.93}, "shares_at_the_fermi_level_percent": {"Rh 4d": 72, "Fe 3d": 21, "the rest": 6}, "states_at_the_fermi_level_per_eV_per_atom_of_its_element": {"Fe 3d": 0.71, "Rh 4d": 1.2}}, "ground_state": {"method": "r²SCAN", "program": "our DFT code", "energy_above_hull_meV_per_atom": 108, "magnetic_order": "antiferromagnetic"}, "notes_on_the_results": {"notes": ["Within 1.5 eV of the Fermi level the density of states, per eV and atom and averaged over about 0.1 eV, is highest (1.52) at −1.15 eV. Within 1.5 eV of the Fermi level it is lowest (0.66) at +0.90 eV.", "The remaining notes are on the crystal's structure and ground state.", "Another structure of this formula, one from Alexandria in space group Cmmm, lies 48 meV per atom below the crystal."]}, "run_times": {"this_property": ["Our DFT code, r²SCAN single point with density of states (6 atoms, 675 k-points, 4,704-point k-mesh for the density of states, spin-polarised): 22 s on 16 vCPUs (Intel Xeon)."]}}